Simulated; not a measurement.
{"formula": "NaLa(SO4)2", "space_group": "P-1", "property": "large polarons", "method": {"name": "r²SCAN, by Fröhlich's model and Feynman's solution of it, from the band masses, the Born charges and the vibrations at Γ", "program": "dft", "known_error": "In our tests on six simple semiconductors and halides, the electrons' coupling lay within 20% of the value that follows from measurements in five (listed by Devreese, arXiv:cond-mat/0004497) and was half of it in CuCl (whose measured phonon we took from memory), and holes, edges of d or f bands and compounds of Pb, Bi or Po weren't tested."}, "notes": ["Masses are in electron masses, at the polar phonons' energy from each band edge, and α is the Fröhlich coupling. The model leaves out short-range forces, which can trap a carrier whatever its α.", "Here k is in the reciprocal vectors of the cell that is given.", "The remaining notes are on the crystal's structure and ground state.", "The gap in r²SCAN is typically 20 to 30% too narrow, by our tests."], "caution": "The crystal's structure or ground state is in some doubt; see the notes after the results.", "structure": {"cell": {"a": 6.449, "b": 6.757, "c": 7.083, "alpha": 87.47, "beta": 88.37, "gamma": 77.68}, "sites": [["Na", "2i", 0.0812, 0.211, 0.1514], ["La", "2i", 0.3787, 0.2719, 0.6769], ["S", "2i", 0.1219, 0.7018, 0.3382], ["S", "2i", 0.3953, 0.8003, 0.8241], ["O", "2i", 0.013, 0.6224, 0.186], ["O", "2i", 0.0389, 0.2374, 0.5106], ["O", "2i", 0.2208, 0.8699, 0.2703], ["O", "2i", 0.2291, 0.9786, 0.8718], ["O", "2i", 0.3037, 0.542, 0.4087], ["O", "2i", 0.2965, 0.6273, 0.7967], ["O", "2i", 0.4398, 0.2515, 0.0313], ["O", "2i", 0.5019, 0.1365, 0.3548]], "relaxed_in": "r²SCAN", "starting_structure": "a calculated one from the Materials Project"}, "values": {"electron_frohlich_coupling": null, "electron_polaron_binding_meV": null, "electron_polaron_mass_m_e": null, "hole_frohlich_coupling": 11.1, "hole_polaron_binding_meV": null, "hole_polaron_mass_m_e": null, "mean_longitudinal_polar_phonon_meV": 49}, "ground_state": {"method": "r²SCAN", "program": "dft", "energy_above_hull_meV_per_atom": 0, "magnetic_order": "none"}, "notes_on_the_results": {"notes": ["ε∞ is 2.81 and ε₀ is 9.60, and 1/ε∞ − 1/ε₀, as a mean over directions, is 0.251. The longitudinal polar modes that screen most lie between 27 and 152 meV. One mean stands for them only roughly.", "Electrons, at a point near k = (0.27, −0.23, 0.11): by our interpolation, one of their bands is flat, or curves the other way, in some direction, so no mass is given, and the model isn't applied.", "Holes, at the zone-boundary point k = (0.5, 0, 0.5): the conductivity mass is 5.5, and α uses ⟨√m⟩² = 6.3. Summed over the polar modes, α is 11.12, and with a mean phonon of 49 meV the length √(ħ/2mω) is 3.5 Å. The polaron is bound by 783 meV, and its mass is 2000. With the band's anisotropy, the coupling adds to the polaron's mass, to first order, as α = 15.74 would in a round band. By direction and band, the masses run from about 1.9 to 47 or more, so one mass stands for them only roughly. The polaron's binding and mass count as no value, since so strongly coupled a carrier may well trap itself and hop, which a large polaron's model doesn't describe. Many carriers would lie further from the edge than the band was followed, so the conductivity mass and the polaron's mass are rough. Another valley at the zone-boundary point k = (0.5, 0.5, 0), 0.11 eV further from the gap, is left out.", "Each band within 0.12 eV of an edge is calculated out to 0.4 Å⁻¹ from it, and interpolated smoothly between the calculated directions. The conductivity mass is from the carriers' mean squared speed in those bands, by Boltzmann's weights. Their kT is set to two fifths of the phonons' energy, so that a parabolic band's current would be carried at that energy.", "For the coupling and the range of masses, a band is taken as a parabola in each direction, which understates α and the polaron's mass where it flattens further out. Where it doesn't reach the phonons' energy, the parabola is fitted where it comes nearest to that, and is rough. In the coupling, a split-off band counts by its Boltzmann factor at 300 K, or is left out if it's over 0.04 eV away and flat in some direction. A polaron's mass is the conductivity mass times the factor that Feynman's whole solution gives for the ellipsoid that best fits its band.", "The remaining notes are on the crystal's structure and ground state.", "Learned potentials relaxed some other structures of this formula and put them higher, and DFT didn't calculate them, so one may still be lower."]}, "run_times": {"this_property": ["r²SCAN DFPT Γ-point phonons, permittivity and Born charges with their ground state (24 atoms, 36 k-points, further k-points of its own for the field's response): 53 s on 16 vCPUs (AMD EPYC).", "r²SCAN single point with band energies, 5 runs (24 atoms, 36 k-points): from 6 s (bands at 7 k-points) to 24 s (bands at 393 k-points) on 16 vCPUs, summing to 63 s.", "r²SCAN single point with band energies (24 atoms, 36 k-points, bands at 1 k-point): 13 s on 4 vCPUs (AMD EPYC).", "Together these used 32 vCPU-minutes."]}}